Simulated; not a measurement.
{"formula": "Cs2KSc3F12", "space_group": "R-3m", "property": "band gap", "method": {"name": "HSE06, without phonons or spin–orbit coupling, but for the values that name the coupling", "program": "dft"}, "notes": ["Coordinates of k are in the reciprocal axes of the conventional cell."], "structure": {"cell": {"a": 7.818, "c": 18.82}, "sites": [["Cs", "6c", 0, 0, 0.3803], ["K", "3a", 0, 0, 0], ["Sc", "9d", 0.5, 0, 0.5], ["F", "18h", 0.125, 0.875, 0.1578], ["F", "18h", 0.1549, 0.8451, 0.7294]], "relaxed_in": "r²SCAN", "starting_structure": "a calculated one from the Alexandria database"}, "values": {"band_gap_eV": 8.84, "gap_type": "indirect, but nearly direct", "valence_top_at": "zone-boundary point k = (0, 0.5, 1)", "conduction_bottom_at": "Γ", "least_direct_gap_eV": 8.86, "least_direct_gap_at": "zone-boundary point k = (0, 0, 1.5)", "band_gap_with_spin_orbit_eV": 8.83}, "ground_state": {"method": "r²SCAN", "program": "dft", "energy_above_hull_meV_per_atom": 17, "band_gap_eV": 7.04, "magnetic_order": "none"}, "notes_on_the_results": {"notes": ["The gap with spin–orbit coupling is HSE06's, less the 0.01 eV that the coupling takes from the gap in r²SCAN on this structure."], "on_the_method": {"known_error": "In our tests on 19 halides to which it gave over 6 eV, HSE06 was 2 eV narrower than the measured gap on average."}}, "run_times": {"this_property": ["HSE06 single point with band energies (18 atoms, 16 k-points, bands at 2 k-points): 9 s on 16 vCPUs (AMD EPYC).", "r²SCAN+SOC single point with band energies (18 atoms, 3×3×3 k-mesh, with a search for the band edges over many further k-points): 5 s on 16 vCPUs (AMD EPYC).", "Together these used 3.7 vCPU-minutes.", "Of these, the runs added for a study of the band edges with spin–orbit coupling (methods run: r²SCAN+SOC) used 80 vCPU-seconds.", "A calculation may also rest on runs that weren't added for it."]}}